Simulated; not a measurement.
{"material": "PbI₂ on Mo₀.₇₅W₀.₂₅S₂", "family": "stacked monolayers of unlike semiconductors", "design": {"first": "Mo0.75W0.25S2", "second": "PbI2"}, "what": "The band offsets of one monolayer on another. The barrier for an electron is the second sheet's conduction edge less the first's, and for a hole the first's valence edge less the second's. Where a sheet's two faces are of different elements, the one named last faces the other sheet. A polar sheet's free structure may be given either way up. No sheet's stability was tested. Structures are Cartesian, in Å.", "method": "The programs are VASP 6.6.1 (our patched build r9) and our DFT code, both without spin polarisation. Each free sheet is relaxed in r²SCAN+rVV10 in VASP, within its structure type, after a rough relaxation in PBEsol. Its band edges against the vacuum are from HSE06 in VASP, plus a shift by spin–orbit coupling. Its r²SCAN edges, which are given for comparison, are also VASP's, without the coupling. For Mo₀.₇₅W₀.₂₅S₂, the spin–orbit shift is from r²SCAN in VASP. For PbI₂, the spin–orbit shift is the difference between HSE06's bands with and without the coupling, in our DFT code. That sheet's bands are then interpolated onto a finer k-mesh, with the help of r²SCAN's bands with the coupling, also from our DFT code. A slightly strained common cell gives the spacing, the binding and the dipole that joining makes, which is added to the offsets. The stack is relaxed in r²SCAN+rVV10 in VASP, with no dipole correction. Its binding and dipole are from single points in r²SCAN+rVV10 in our DFT code, with a dipole correction and without spin–orbit coupling. The common cell stands for a twisted or incommensurate stack, on which the spacing and binding depend. The sheets' mixing of states and screening of each other are left out, as are excitons, and an alloy is one ordered cell. The check against measurements used only VASP, with spin–orbit shifts from r²SCAN, so the steps in our DFT code are untested against measurement.", "check_against_measurements": {"summary": "No barrier for electrons was scored against a measurement in this family. Five between dichalcogenides of Mo, W or Pt were missed by 0.07 eV on average (Baranowski 2017, Li 2021, Catanzaro 2023, Zhao 2024, Zhang 2025). The one that was found for another sheet, from MoS₂ into BN, is converted from two measurements for holes that disagree (Xing 2020, Huberich 2026), and the calculation is 1.3 eV under their mean. The barrier for holes failed its check, mostly through doubtful measurements that it missed by up to 2.8 eV, as from WSe₂ into SnS₂ (Zribi 2019). It was 0.4 to 0.5 eV too small into BN from three dichalcogenides (Ulstrup 2019, Sushko 2020, Magorrian 2022), and 0.4 too large from MoSe₂ into PbI₂ (Xiao 2020). From WS₂ into GaS it is 0.97 eV, against 0.58 for stoichiometric GaS and 0.92 for a sulphur-poor film (Lu 2021). The least change below is a guess from those misses. No binding energy was checked.", "properties": {"barrier for electrons": {"bar": "unchecked", "least_change_taken_as_resolved": "0.6 eV"}}, "failed": {"barrier for holes": "an error in a change of 1.12 eV, against a bar of 0.35 and 1.07 for predicting no change, mostly through three doubtful measurements among nine"}}, "caution": "Some of these results are doubtful; see the notes after them.", "first": {"name": "Mo0.75W0.25S2", "formula": "Mo3WS8", "structure_type": "trigonal prisms, with the metals ordered in a 2×2 cell", "edges_against_the_facing_vacuum_eV": {"r2SCAN": {"valence": -6.063, "conduction": -4.268}, "HSE06": {"valence": -6.303, "conduction": -4.122}, "HSE06_with_spin_orbit_shift": {"valence": -6.196, "conduction": -4.132}}, "edges_in_this_cell's_zone": ["K", "K"], "gap_eV": 2.064, "least_direct_gap_eV": 2.064, "vacuum_rise_from_far_to_facing_side_eV": 0.0, "before_relaxing": {"symbols": ["S", "Mo", "S", "S", "Mo", "S", "S", "Mo", "S", "S", "W", "S"], "cell": [[6.3142, 0.0, 0.0], [-3.1571, 5.468258, 0.0], [0.0, 0.0, 17.153204]], "positions": [[-0.0, 1.822753, 7.0], [0.0, 0.0, 8.576602], [-0.0, 1.822753, 10.153204], [-1.57855, 4.556881, 7.0], [-1.57855, 2.734129, 8.576602], [-1.57855, 4.556881, 10.153204], [3.1571, 1.822753, 7.0], [3.1571, 0.0, 8.576602], [3.1571, 1.822753, 10.153204], [1.57855, 4.556881, 7.0], [1.57855, 2.734129, 8.576602], [1.57855, 4.556881, 10.153204]]}, "relaxed": {"symbols": ["S", "Mo", "S", "S", "Mo", "S", "S", "Mo", "S", "S", "W", "S"], "cell": [[6.349669, 0.0, 0.0], [-3.174834, 5.498974, 0.0], [0.0, 0.0, 17.115936]], "positions": [[0.002438, 1.834399, 7.001207], [-3.170105, 5.496244, 8.557968], [0.002438, 1.834399, 10.114729], [-1.587417, 4.582479, 7.0], [-1.587417, 2.754948, 8.557968], [-1.587417, 4.582479, 10.115936], [3.172396, 1.834399, 7.001207], [-0.00473, 5.496244, 8.557968], [3.172396, 1.834399, 10.114729], [1.587417, 4.579663, 7.001207], [1.587417, 2.749487, 8.557968], [1.587417, 4.579663, 10.114729]]}}, "second": {"name": "PbI2", "formula": "PbI2", "structure_type": "octahedra, like CdI₂", "edges_against_the_facing_vacuum_eV": {"r2SCAN": {"valence": -6.648, "conduction": -3.652}, "HSE06": {"valence": -6.923, "conduction": -3.611}, "HSE06_with_spin_orbit_shift": {"valence": -6.747, "conduction": -4.297}}, "edges_in_this_cell's_zone": ["0.29 Å⁻¹ from Γ", "Γ"], "gap_eV": 2.45, "least_direct_gap_eV": 2.702, "vacuum_rise_from_far_to_facing_side_eV": 0.0, "before_relaxing": {"symbols": ["I", "Pb", "I"], "cell": [[4.4902, 0.0, 0.0], [-2.2451, 3.888627, 0.0], [0.0, 0.0, 17.543427]], "positions": [[0.0, 2.592418, 7.0], [0.0, 0.0, 8.771713], [2.2451, 1.296209, 10.543427]]}, "relaxed": {"symbols": ["I", "Pb", "I"], "cell": [[4.564774, 0.0, 0.0], [-2.282387, 3.95321, 0.0], [0.0, 0.0, 17.767776]], "positions": [[-0.0, 2.635473, 7.0], [-0.0, 0.0, 8.883888], [2.282387, 1.317737, 10.767776]]}}, "alignment": "type II, with electrons in PbI₂ and holes in Mo₀.₇₅W₀.₂₅S₂, 1.82 eV apart", "barriers_from_first_into_second_eV": {"electron": -0.24, "hole": 0.625}, "stack": {"principal_strains": [[-0.0101, -0.0101], [0.0104, 0.0104]], "spacing_A": 3.59, "rigid_binding_meV_per_A2": 11.72, "rise_of_second_sheet_by_the_dipole_eV": -0.075, "before_relaxing": {"symbols": ["S", "Mo", "S", "S", "Mo", "S", "S", "Mo", "S", "S", "W", "S", "S", "Mo", "S", "S", "Mo", "S", "S", "Mo", "S", "S", "W", "S", "S", "Mo", "S", "S", "Mo", "S", "S", "Mo", "S", "S", "W", "S", "S", "Mo", "S", "S", "Mo", "S", "S", "Mo", "S", "S", "W", "S", "S", "Mo", "S", "S", "Mo", "S", "S", "Mo", "S", "S", "W", "S", "S", "Mo", "S", "S", "Mo", "S", "S", "Mo", "S", "S", "W", "S", "S", "Mo", "S", "S", "Mo", "S", "S", "Mo", "S", "S", "W", "S", "I", "Pb", "I", "I", "Pb", "I", "I", "Pb", "I", "I", "Pb", "I", "I", "Pb", "I", "I", "Pb", "I", "I", "Pb", "I", "I", "Pb", "I", "I", "Pb", "I", "I", "Pb", "I", "I", "Pb", "I", "I", "Pb", "I", "I", "Pb", "I"], "cell": [[16.629959, 0.0, 0.0], [8.31498, 14.401968, 0.0], [0.0, 0.0, 24.420712]], "positions": [[15.441194, 10.970295, 7.001207], [20.188215, 10.286098, 8.557968], [15.441194, 10.970295, 10.114729], [18.411742, 9.944216, 7.0], [17.227426, 11.311746, 8.557968], [18.411742, 9.944216, 10.115936], [13.069134, 8.916031, 7.001207], [17.819585, 8.234804, 8.557968], [13.069134, 8.916031, 10.114729], [16.034209, 7.888899, 7.001207], [14.848179, 9.258408, 8.557968], [16.034209, 7.888899, 10.114729], [21.380465, 8.912871, 7.001207], [9.497526, 8.228674, 8.557968], [21.380465, 8.912871, 10.114729], [7.721053, 7.886792, 7.0], [6.536738, 9.254322, 8.557968], [7.721053, 7.886792, 10.115936], [19.008405, 6.858607, 7.001207], [7.128896, 6.17738, 8.557968], [19.008405, 6.858607, 10.114729], [5.34352, 5.831475, 7.001207], [4.157491, 7.200984, 8.557968], [5.34352, 5.831475, 10.114729], [10.689776, 6.855447, 7.001207], [15.436798, 6.17125, 8.557968], [10.689776, 6.855447, 10.114729], [13.660325, 5.829368, 7.0], [12.476009, 7.196898, 8.557968], [13.660325, 5.829368, 10.115936], [8.317717, 4.801183, 7.001207], [13.068168, 4.119956, 8.557968], [8.317717, 4.801183, 10.114729], [11.282792, 3.774051, 7.001207], [10.096762, 5.14356, 8.557968], [11.282792, 3.774051, 10.114729], [16.629048, 4.798023, 7.001207], [4.746109, 4.113826, 8.557968], [16.629048, 4.798023, 10.114729], [2.969636, 3.771944, 7.0], [18.41528, 5.139474, 8.557968], [2.969636, 3.771944, 10.115936], [14.256988, 2.743759, 7.001207], [2.377479, 2.062532, 8.557968], [14.256988, 2.743759, 10.114729], [17.222063, 1.716627, 7.001207], [16.036033, 3.086136, 8.557968], [17.222063, 1.716627, 10.114729], [5.938359, 2.740599, 7.001207], [10.68538, 2.056402, 8.557968], [5.938359, 2.740599, 10.114729], [8.908907, 1.71452, 7.0], [7.724592, 3.08205, 8.557968], [8.908907, 1.71452, 10.115936], [3.5663, 0.686335, 7.001207], [8.31675, 0.005108, 8.557968], [3.5663, 0.686335, 10.114729], [14.846355, 14.061171, 7.001207], [5.345345, 1.028712, 8.557968], [14.846355, 14.061171, 10.114729], [11.877631, 0.683175, 7.001207], [24.939632, 14.400946, 8.557968], [11.877631, 0.683175, 10.114729], [23.163159, 14.059064, 7.0], [13.663863, 1.024626, 8.557968], [23.163159, 14.059064, 10.115936], [17.820551, 13.030879, 7.001207], [22.571002, 12.349652, 8.557968], [17.820551, 13.030879, 10.114729], [20.785626, 12.003747, 7.001207], [19.599596, 13.373256, 8.557968], [20.785626, 12.003747, 10.114729], [9.501922, 13.027719, 7.001207], [14.248944, 12.343522, 8.557968], [9.501922, 13.027719, 10.114729], [12.472471, 12.00164, 7.0], [11.288155, 13.369169, 8.557968], [12.472471, 12.00164, 10.115936], [7.129863, 10.973455, 7.001207], [11.880314, 10.292228, 8.557968], [7.129863, 10.973455, 10.114729], [10.094938, 9.946323, 7.001207], [8.908908, 11.315832, 8.557968], [10.094938, 9.946323, 10.114729], [18.858802, 11.617718, 17.420712], [20.777643, 13.464124, 15.536824], [18.219187, 14.202686, 13.652936], [17.579574, 7.186344, 17.420712], [19.498415, 9.032749, 15.536824], [16.93996, 9.771312, 13.652936], [16.300346, 2.754969, 17.420712], [18.219187, 4.601375, 15.536824], [15.660732, 5.339937, 13.652936], [14.381505, 10.509875, 17.420712], [16.300346, 12.356281, 15.536824], [13.741891, 13.094843, 13.652936], [13.102277, 6.0785, 17.420712], [15.021118, 7.924906, 15.536824], [12.462663, 8.663468, 13.652936], [11.823049, 1.647125, 17.420712], [13.74189, 3.493531, 15.536824], [11.183435, 4.232093, 13.652936], [9.904208, 9.402031, 17.420712], [11.823049, 11.248437, 15.536824], [9.264594, 11.986999, 13.652936], [8.62498, 4.970656, 17.420712], [10.543821, 6.817062, 15.536824], [7.985366, 7.555624, 13.652936], [7.345752, 0.539281, 17.420712], [9.264594, 2.385687, 15.536824], [6.706138, 3.12425, 13.652936], [5.426911, 8.294187, 17.420712], [7.345752, 10.140593, 15.536824], [21.417256, 10.879155, 13.652936], [4.147683, 3.862813, 17.420712], [6.066525, 5.709218, 15.536824], [20.138029, 6.447781, 13.652936], [11.183436, 13.833406, 17.420712], [4.787297, 1.277844, 15.536824], [2.228841, 2.016406, 13.652936], [23.336098, 12.725562, 17.420712], [0.31, 0.17, 15.536824], [14.381504, 0.908562, 13.652936]]}, "relaxed": {"symbols": ["S", "Mo", "S", "S", "Mo", "S", "S", "Mo", "S", "S", "W", "S", "S", "Mo", "S", "S", "Mo", "S", "S", "Mo", "S", "S", "W", "S", "S", "Mo", "S", "S", "Mo", "S", "S", "Mo", "S", "S", "W", "S", "S", "Mo", "S", "S", "Mo", "S", "S", "Mo", "S", "S", "W", "S", "S", "Mo", "S", "S", "Mo", "S", "S", "Mo", "S", "S", "W", "S", "S", "Mo", "S", "S", "Mo", "S", "S", "Mo", "S", "S", "W", "S", "S", "Mo", "S", "S", "Mo", "S", "S", "Mo", "S", "S", "W", "S", "I", "Pb", "I", "I", "Pb", "I", "I", "Pb", "I", "I", "Pb", "I", "I", "Pb", "I", "I", "Pb", "I", "I", "Pb", "I", "I", "Pb", "I", "I", "Pb", "I", "I", "Pb", "I", "I", "Pb", "I", "I", "Pb", "I", "I", "Pb", "I"], "cell": [[16.629959, 0.0, 0.0], [8.31498, 14.401968, 0.0], [0.0, 0.0, 24.46536]], "positions": [[15.440194, 10.970696, 7.003483], [20.189189, 10.285871, 8.572889], [15.440775, 10.971023, 10.143755], [18.411612, 9.946009, 7.00235], [17.226097, 11.310953, 8.571139], [18.41499, 9.944328, 10.14054], [13.066413, 8.915434, 7.001886], [17.81889, 8.235421, 8.571321], [13.071429, 8.91759, 10.127365], [16.037087, 7.886892, 7.004392], [14.850126, 9.258702, 8.569668], [16.033998, 7.888801, 10.144461], [21.377123, 8.911591, 7.004639], [9.500164, 8.229073, 8.570837], [21.381889, 8.91163, 10.144603], [7.723216, 7.887124, 7.0], [6.534574, 9.255933, 8.569301], [7.71913, 7.889696, 10.125218], [19.009742, 6.858009, 7.003787], [7.128691, 6.175994, 8.570923], [19.002661, 6.860052, 10.136307], [5.343914, 5.833847, 7.004509], [4.157322, 7.200345, 8.575214], [5.345485, 5.82993, 10.144729], [10.691562, 6.85479, 7.004932], [15.436867, 6.171813, 8.574936], [10.690398, 6.85702, 10.146991], [13.662097, 5.832637, 7.003134], [12.475375, 7.196261, 8.572294], [13.65747, 5.829552, 10.146643], [8.316931, 4.800164, 7.006797], [13.069141, 4.120987, 8.569132], [8.317756, 4.801973, 10.146205], [11.28186, 3.771834, 7.001541], [10.09622, 5.144301, 8.573066], [11.28432, 3.768821, 10.125038], [16.628762, 4.798997, 7.006004], [4.745238, 4.115551, 8.570573], [16.634285, 4.797126, 10.135617], [2.968745, 3.768096, 7.002694], [18.416818, 5.138915, 8.569861], [2.971885, 3.773732, 10.14509], [14.255203, 2.744248, 7.004137], [2.377053, 2.061716, 8.575839], [14.25399, 2.74667, 10.143438], [17.222043, 1.716663, 7.004173], [16.034985, 3.085588, 8.572487], [17.218158, 1.71417, 10.142193], [5.936948, 2.743354, 7.002705], [10.684557, 2.05358, 8.569447], [5.933032, 2.739407, 10.130934], [8.905325, 1.714534, 7.003041], [7.723913, 3.082452, 8.573959], [8.909557, 1.714476, 10.146529], [3.565825, 0.687518, 7.003864], [8.317506, 0.005205, 8.572419], [3.568383, 0.685235, 10.143368], [14.849683, 14.057352, 7.003835], [5.345436, 1.027211, 8.569088], [14.850882, 14.063676, 10.140213], [11.881399, 0.684322, 7.00411], [24.939661, 14.401819, 8.568756], [11.877814, 0.686469, 10.14544], [23.163014, 14.05703, 7.002416], [13.664378, 1.024856, 8.574525], [23.166078, 14.053999, 10.13891], [17.819756, 13.032219, 7.003295], [22.571552, 12.347463, 8.572022], [17.81702, 13.026156, 10.136771], [20.785879, 12.003562, 7.006171], [19.599023, 13.375276, 8.572234], [20.784233, 12.006868, 10.137545], [9.503499, 13.029906, 7.00295], [14.249541, 12.343341, 8.574755], [9.503667, 13.035115, 10.133523], [12.473154, 12.001846, 7.005086], [11.28946, 13.370595, 8.571347], [12.469294, 11.998702, 10.142902], [7.129443, 10.97176, 7.004494], [11.877887, 10.292097, 8.570353], [7.129844, 10.972144, 10.14505], [10.092605, 9.947677, 7.004025], [8.908861, 11.316228, 8.574922], [10.095005, 9.943253, 10.145883], [18.858781, 11.617691, 17.463198], [20.777422, 13.46539, 15.595539], [18.221261, 14.207596, 13.726473], [17.579344, 7.18592, 17.463024], [19.499388, 9.032842, 15.59538], [16.937363, 9.770927, 13.723592], [16.301091, 2.754767, 17.46288], [18.219639, 4.601245, 15.595043], [15.655492, 5.343899, 13.729222], [14.381741, 10.511002, 17.463481], [16.299491, 12.356385, 15.595236], [13.741074, 13.093226, 13.725197], [13.103674, 6.078926, 17.46509], [15.020612, 7.923885, 15.596856], [12.455606, 8.660747, 13.737835], [11.8242, 1.646605, 17.463919], [13.740993, 3.494268, 15.597194], [11.182111, 4.238679, 13.740578], [9.903872, 9.403066, 17.464837], [11.822323, 11.246898, 15.596725], [9.262169, 11.979551, 13.729465], [8.624791, 4.969912, 17.46536], [10.543708, 6.816678, 15.600114], [7.988768, 7.551029, 13.740785], [7.346023, 0.538764, 17.463404], [9.263964, 2.386988, 15.597965], [6.713957, 3.127171, 13.733894], [5.42611, 8.29386, 17.464062], [7.346898, 10.139872, 15.597307], [21.4199, 10.875121, 13.726823], [4.146928, 3.862252, 17.463302], [6.067873, 5.709317, 15.597929], [20.143462, 6.446489, 13.727639], [11.183123, 13.833899, 17.463106], [4.787305, 1.277995, 15.595516], [2.230535, 2.016728, 13.723157], [23.336408, 12.726061, 17.463064], [0.309723, 0.170192, 15.594896], [14.37922, 0.912255, 13.726029]]}}, "notes_on_the_results": {"warnings": ["One barrier is too near zero for this method to settle the type of alignment."]}, "run_times": ["HSE06 bands of a free sheet in our DFT code, on 12×12 k-points (3 atoms): 80 s on 16 vCPUs (Intel Xeon).", "HSE06 bands of a free sheet with spin–orbit coupling in our DFT code, on 12×12 k-points (3 atoms): 552 s on 16 vCPUs (Intel Xeon).", "r²SCAN bands of a free sheet with spin–orbit coupling in our DFT code, on 24×24 k-points (3 atoms): 36 s on 16 vCPUs (Intel Xeon).", "single point in r²SCAN+rVV10, in our DFT code, 3 runs (39 to 123 atoms): 22 to 132 s each on 16 vCPUs (AMD EPYC, Intel Xeon)."]}